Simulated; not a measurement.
{"material": "amorphous SiO₂/largely crystalline HfO₂ with an oxide layer of 75% Be and 25% Mg", "family": "dipole layers between amorphous silica and largely crystalline hafnia", "design": {"dopant": "Be", "codopant": "Mg", "share": 25}, "added_cations_1e14_per_cm2": {"Be": 5.44, "Mg": 1.81}, "method": "Learned potentials made this structure. NEP89 quenched the two films, and PET-MAD relaxed them, and then, with every mass set to 25 u, melted the middle of the stack at 5000 K, held it at 3200 K for 4.5 ps, cooled it to 1400 K in 9 ps and then to 100 K, and relaxed it. r²SCAN at 500 eV (PAW, Γ point, dipole correction) then relaxed it for up to 12 steps, towards 0.12 eV/Å. Atoms tagged 0 stayed where the potentials put them, and those tagged 2 moved as one body. The undoped stacks' and crystalline oxides' values were calculated beforehand in the DFT code, with the same PAW files. A threshold shift is the vacuum step of a blank, which is the same stack with a layer of HfO₂, less this stack's.", "check_against_measurements": "This method missed its check: for six elements, differences between mean shifts were 0.32 V off, where 0.25 was allowed and predicting no change gives 0.44. That supports a large change's direction, and not its size. The other quantities are unchecked. No measured shift was compared for Be.", "limits": "There is no silicon channel, gate metal or fixed charge, and the layer was put at the interface by hand. The potentials have no explicit long-range electrostatics. PET-MAD's energies favour large dipoles more than r²SCAN's do, so it probably exaggerates differences between layers. The slab's free faces can set its gap. The melt's height is fixed by an assumed volume for each oxide, which the added thickness mostly repeats.", "note": "This is one small glass. Its step scatters from glass to glass by 0.6 to 1.2 V, depending on the layer, so only the mean of many is a prediction. A state's shares are as the DFT code divides it among the atoms, and another division would give other shares.", "zero_of_the_shifts": "The blank only adds HfO₂ to HfO₂, which should shift nothing, yet its vacuum step lies 0.26 ± 0.05 V from that of the stack with no layer, for an unknown cause. So the zero of these shifts is unsure by about that much, and those from the blank were mostly more negative than the measured ones.", "threshold_shift_of_all_cells_V": {"mean": 0.016, "standard_error": 0.08, "cells": 127, "mean_from_the_stack_with_no_layer": 0.277}, "r2SCAN": {"vacuum_step_hafnia_less_silica_eV": -2.417, "slab_gap_eV": 3.598, "highest_filled_state_shares": {"Si": 0.03, "O": 0.95, "Hf": 0.0, "Be": 0.02, "Mg": 0.0}, "lowest_empty_state_shares": {"Si": 0.0, "O": 0.39, "Hf": 0.61, "Be": 0.0, "Mg": 0.0}, "threshold_shift_V": 0.443, "largest_force_left_eV_per_angstrom": 0.116, "dopants": {"Be": {"effective_coordination_number": 2.86, "oxygen_bond_angstrom": 1.534, "share_of_its_oxygens_on_Si": 0.76, "share_of_its_oxygens_on_Hf": 0.29}, "Mg": {"effective_coordination_number": 4.59, "oxygen_bond_angstrom": 2.062, "share_of_its_oxygens_on_Si": 0.75, "share_of_its_oxygens_on_Hf": 0.62}}, "Si_O_Si_bridges": 38, "oxygens_on_one_Si": 21, "O_O_bonds": 0}, "structure_from_the_learned_potentials": {"cell_angstrom": [10.5, 10.5, 28.0], "elements": "Si Si O O O Si O Si Si O O Si O O Si O O O O O O Si O O Si Si Si Si O O O Si O O O O Si O Si O O O O O Si O O O Si O O Si O Si O O Si O O O Si O Si O O O O O Si O Si O O O O Hf O Hf O Hf O O Hf O Hf Hf O O Hf O O O Hf O Hf O Hf O O O Hf O Hf O Hf Hf O Hf O O O O O O O O O O O O Hf O O O O Hf Hf O O Hf O O O Hf Hf Hf O Hf O O Hf O O O O Be O Be Be Be O O Be Be O O O O Mg Mg", "tags": "0110110001000111101101101011110110011101111111001001001110100000110001002121111122221222211212122111112211122121112121212212121212222122211122111111111111111111", "positions_angstrom": [[5.265, 9.789, 6.335], [7.498, 5.812, 9.394], [1.737, 6.799, 13.453], [4.364, 3.748, 6.74], [8.782, 5.881, 10.564], [1.388, 5.356, 12.72], [2.082, 4.79, 7.39], [4.171, 7.804, 8.348], [0.012, 1.104, 7.062], [1.896, 2.514, 15.258], [4.382, 6.175, 8.067], [0.307, 8.926, 6.07], [2.952, 1.602, 7.545], [2.416, 4.127, 12.976], [7.066, 9.352, 12.547], [9.529, 3.067, 15.193], [6.06, 5.176, 12.661], [5.263, 8.869, 7.712], [0.898, 5.386, 11.208], [5.901, 2.508, 13.184], [6.665, 4.502, 8.86], [4.258, 8.339, 11.486], [1.83, 2.93, 9.275], [0.81, 10.486, 6.173], [0.349, 1.945, 15.066], [8.231, 9.89, 6.307], [3.961, 9.912, 15.436], [5.289, 5.683, 11.383], [8.248, 3.773, 13.002], [2.675, 1.556, 12.634], [0.596, 0.721, 8.56], [6.182, 1.594, 11.868], [7.448, 4.482, 17.073], [3.448, 6.298, 5.699], [4.139, 8.991, 5.409], [5.526, 8.873, 12.367], [3.27, 0.501, 11.573], [6.754, 2.65, 10.775], [2.056, 1.378, 8.878], [10.045, 7.524, 12.432], [9.55, 8.212, 9.836], [4.55, 0.709, 14.703], [6.3, 6.48, 10.3], [3.833, 2.467, 17.325], [9.102, 7.476, 11.205], [4.818, 0.909, 11.361], [1.498, 8.148, 5.279], [10.365, 4.466, 8.866], [9.642, 3.743, 13.668], [6.758, 9.815, 5.648], [2.825, 8.132, 7.49], [5.811, 3.459, 9.737], [8.307, 6.558, 8.159], [2.994, 7.885, 5.882], [4.144, 8.321, 9.868], [2.646, 0.541, 10.092], [4.346, 5.384, 15.725], [8.932, 0.849, 6.698], [7.236, 0.392, 12.047], [9.318, 9.075, 5.381], [3.603, 5.219, 6.96], [0.397, 2.699, 6.951], [4.455, 2.186, 7.346], [5.073, 0.924, 6.509], [4.729, 4.366, 10.548], [3.14, 9.419, 12.007], [5.297, 2.321, 8.745], [10.45, 8.149, 7.488], [1.056, 3.74, 8.06], [4.116, 6.749, 11.796], [9.045, 8.014, 8.318], [8.076, 9.159, 7.74], [2.039, 5.565, 22.661], [3.596, 7.704, 17.805], [9.035, 5.565, 22.658], [9.316, 9.482, 15.395], [10.3, 7.876, 15.084], [3.902, 5.845, 18.596], [3.355, 10.336, 16.916], [7.342, 0.537, 18.464], [9.028, 2.756, 22.717], [2.034, 0.314, 22.667], [0.286, 1.606, 22.295], [0.29, 0.353, 20.712], [9.001, 3.188, 17.29], [9.042, 9.444, 21.198], [9.04, 0.316, 22.669], [0.285, 3.079, 20.909], [3.787, 6.855, 22.294], [3.995, 6.453, 14.647], [5.609, 6.928, 19.185], [5.537, 8.005, 22.721], [7.297, 5.851, 18.61], [5.532, 0.314, 22.654], [1.895, 8.681, 17.134], [7.295, 0.348, 20.711], [2.038, 4.192, 21.19], [8.975, 4.369, 19.064], [2.094, 4.622, 19.047], [5.665, 1.708, 18.735], [5.734, 3.242, 17.251], [5.574, 9.724, 18.866], [9.032, 4.19, 21.192], [7.273, 5.601, 20.711], [0.193, 5.67, 18.673], [3.767, 0.861, 18.634], [7.787, 8.285, 11.626], [5.53, 4.194, 21.194], [2.039, 2.757, 22.718], [0.193, 4.375, 17.145], [2.037, 8.007, 22.719], [0.136, 9.703, 17.062], [1.956, 9.718, 18.985], [0.218, 1.834, 16.859], [7.292, 8.325, 20.909], [8.994, 1.702, 18.719], [5.532, 5.563, 22.672], [8.941, 9.602, 19.066], [3.775, 0.346, 20.706], [2.777, 8.815, 15.07], [5.538, 9.436, 21.19], [5.53, 2.755, 22.718], [1.1, 7.06, 17.735], [3.788, 8.321, 20.901], [7.193, 1.958, 16.717], [3.782, 1.605, 22.287], [1.949, 3.232, 17.236], [3.784, 3.069, 20.893], [5.476, 4.395, 18.965], [7.286, 6.854, 22.295], [0.29, 8.325, 20.899], [0.292, 5.602, 20.706], [7.28, 3.075, 20.899], [0.242, 0.528, 18.577], [0.29, 6.858, 22.289], [2.039, 9.443, 21.192], [3.791, 5.598, 20.71], [5.584, 8.198, 17.539], [3.098, 4.998, 16.77], [7.502, 7.625, 17.499], [7.283, 1.608, 22.29], [9.042, 8.005, 22.721], [5.344, 6.017, 16.881], [0.259, 2.561, 13.279], [7.795, 10.073, 16.71], [1.738, 2.756, 12.8], [10.498, 5.115, 13.667], [0.19, 7.238, 13.758], [10.318, 5.147, 10.186], [2.883, 7.379, 14.288], [5.341, 9.11, 15.746], [1.905, 1.799, 18.765], [6.74, 3.881, 13.002], [8.653, 8.204, 18.418], [7.631, 9.495, 14.082], [9.108, 6.884, 19.016], [4.952, 3.908, 15.359], [10.366, 0.462, 14.67], [6.531, 0.248, 15.266], [4.009, 2.549, 14.061]]}, "structure_after_r2SCAN": {"cell_angstrom": [10.5, 10.5, 28.0], "elements": "Si Si O O O Si O Si Si O O Si O O Si O O O O O O Si O O Si Si Si Si O O O Si O O O O Si O Si O O O O O Si O O O Si O O Si O Si O O Si O O O Si O Si O O O O O Si O Si O O O O Hf O Hf O Hf O O Hf O Hf Hf O O Hf O O O Hf O Hf O Hf O O O Hf O Hf O Hf Hf O Hf O O O O O O O O O O O O Hf O O O O Hf Hf O O Hf O O O Hf Hf Hf O Hf O O Hf O O O O Be O Be Be Be O O Be Be O O O O Mg Mg", "tags": "0110110001000111101101101011110110011101111111001001001110100000110001002121111122221222211212122111112211122121112121212212121212222122211122111111111111111111", "positions_angstrom": [[5.265, 9.789, 6.335], [7.527, 5.79, 9.404], [1.699, 6.274, 13.535], [4.364, 3.748, 6.74], [8.828, 5.805, 10.56], [1.244, 4.808, 12.92], [2.082, 4.79, 7.39], [4.171, 7.804, 8.348], [0.012, 1.104, 7.062], [1.76, 1.9, 15.422], [4.382, 6.175, 8.067], [0.307, 8.926, 6.07], [2.952, 1.602, 7.545], [2.315, 3.637, 13.207], [7.084, 9.188, 12.609], [9.386, 2.439, 15.328], [6.173, 4.965, 12.712], [5.263, 8.869, 7.712], [0.736, 4.811, 11.421], [5.758, 2.25, 13.128], [6.665, 4.502, 8.86], [4.3, 8.166, 11.509], [1.833, 2.926, 9.271], [0.81, 10.486, 6.173], [0.225, 1.356, 15.18], [8.231, 9.89, 6.307], [3.868, 9.306, 15.568], [5.39, 5.552, 11.47], [8.156, 3.252, 13.136], [2.696, 1.176, 12.726], [0.596, 0.721, 8.56], [6.167, 1.385, 11.813], [7.267, 3.731, 17.257], [3.448, 6.298, 5.699], [4.139, 8.991, 5.409], [5.552, 8.722, 12.392], [3.275, 0.272, 11.528], [6.754, 2.491, 10.764], [2.056, 1.378, 8.878], [10.315, 7.369, 12.277], [9.471, 8.213, 9.856], [4.469, 0.134, 14.886], [6.365, 6.407, 10.398], [3.659, 1.751, 17.53], [9.186, 7.374, 11.204], [4.829, 0.657, 11.282], [1.498, 8.148, 5.279], [10.365, 4.466, 8.866], [9.54, 3.189, 13.823], [6.758, 9.815, 5.648], [2.825, 8.132, 7.49], [5.864, 3.406, 9.75], [8.307, 6.558, 8.159], [2.994, 7.885, 5.882], [4.216, 8.188, 9.897], [2.613, 0.498, 10.088], [4.206, 4.672, 15.892], [8.932, 0.849, 6.698], [7.256, 0.209, 12.055], [9.318, 9.075, 5.381], [3.603, 5.219, 6.96], [0.397, 2.699, 6.951], [4.455, 2.186, 7.346], [5.073, 0.924, 6.509], [4.793, 4.282, 10.601], [3.126, 9.198, 11.96], [5.297, 2.321, 8.745], [10.45, 8.149, 7.488], [1.056, 3.74, 8.06], [4.197, 6.595, 11.908], [9.045, 8.014, 8.318], [8.076, 9.159, 7.74], [1.867, 4.783, 22.812], [3.418, 6.973, 17.925], [8.863, 4.783, 22.808], [9.223, 8.935, 15.494], [10.275, 7.426, 15.015], [3.735, 5.12, 18.759], [3.194, 9.652, 17.042], [7.197, -0.233, 18.628], [8.856, 1.974, 22.868], [1.862, -0.467, 22.818], [0.114, 0.825, 22.446], [0.118, -0.429, 20.862], [8.845, 2.463, 17.448], [8.869, 8.662, 21.348], [8.868, -0.466, 22.82], [0.113, 2.297, 21.06], [3.615, 6.073, 22.444], [3.903, 5.745, 14.806], [5.422, 6.194, 19.351], [5.364, 7.223, 22.871], [7.107, 5.109, 18.769], [5.36, -0.468, 22.804], [1.751, 7.96, 17.214], [7.122, -0.434, 20.862], [1.866, 3.41, 21.34], [8.82, 3.614, 19.223], [1.92, 3.906, 19.2], [5.512, 0.946, 18.88], [5.564, 2.485, 17.414], [5.413, 8.959, 19.03], [8.86, 3.408, 21.342], [7.101, 4.819, 20.862], [0.026, 4.965, 18.821], [3.59, 0.126, 18.792], [7.9, 8.069, 11.848], [5.358, 3.413, 21.344], [1.867, 1.975, 22.869], [0.024, 3.669, 17.318], [1.865, 7.225, 22.87], [0.014, 9.026, 17.173], [1.803, 8.973, 19.104], [0.06, 1.148, 16.997], [7.119, 7.543, 21.059], [8.838, 0.948, 18.866], [5.36, 4.781, 22.822], [8.783, 8.831, 19.225], [3.603, -0.436, 20.857], [2.747, 8.171, 15.132], [5.365, 8.654, 21.341], [5.357, 1.973, 22.869], [0.886, 6.38, 17.854], [3.616, 7.54, 21.051], [7.031, 1.213, 16.859], [3.61, 0.824, 22.438], [1.786, 2.527, 17.4], [3.612, 2.287, 21.043], [5.296, 3.651, 19.12], [7.114, 6.072, 22.446], [0.118, 7.543, 21.049], [0.119, 4.82, 20.857], [7.107, 2.293, 21.049], [0.095, -0.198, 18.719], [0.118, 6.077, 22.44], [1.866, 8.661, 21.342], [3.619, 4.816, 20.86], [5.411, 7.463, 17.672], [2.958, 4.282, 16.929], [7.32, 6.874, 17.666], [7.11, 0.827, 22.44], [8.87, 7.223, 22.872], [5.19, 5.309, 17.056], [0.171, 2.009, 13.432], [7.701, 9.336, 16.891], [1.67, 2.272, 13.009], [10.396, 4.55, 13.882], [0.338, 7.085, 13.643], [10.28, 4.91, 10.281], [2.9, 6.744, 14.351], [5.243, 8.513, 15.938], [1.726, 1.07, 18.934], [6.682, 3.583, 13.043], [8.476, 7.45, 18.564], [7.561, 9.261, 14.177], [8.924, 6.138, 19.19], [4.827, 3.204, 15.539], [10.3, -0.132, 14.766], [6.428, -0.338, 15.515], [4.008, 1.979, 14.119]]}, "run_times": ["melt and quench of 2 cells with the learned potential PET-MAD, 64 runs (160 atoms): 1,995 to 9,053 s each on 4 vCPUs (AMD EPYC, Intel Xeon).", "r²SCAN relaxation, 128 runs (160 atoms): 138 to 1,126 s each on 16 vCPUs (AMD EPYC, Intel Xeon).", "HSE06 single point, 4 runs (160 atoms): 583 to 738 s each on 16 vCPUs (Intel Xeon)."]}